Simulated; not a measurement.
{"formula": "Fe5B2P", "space_group": "I4/mcm", "property": "surface energy and work function", "of": {"face": "(1 1 0)", "terminations": ["2 Fe, with Fe2P2 at 0.62 Å beneath it as cut", "B, with Fe4B2 at 0.90 Å beneath it as cut"]}, "method": {"name": "r²SCAN on a slab", "program": "dft", "known_error": "In our r²SCAN tests on four faces of Fe and Ni, work functions were 0.25 to 1.0 eV too low, and Fe's mean surface energy matched measurement; other magnets' are untested."}, "notes": ["The slab was started in the crystal's magnetic order, and no other was tried at the face.", "The surface stress is rough: in our test on one face of a metal, it went from 0.8 to 1.9 N/m with the mesh and the thickness.", "The moments are sizes, for each element's outermost atoms, however deep those lie. Each is within a sphere whose radius is about 0.4 of its atom's shortest bond, so a change in that bond at the face changes the value by that alone.", "The cut breaks 35.1 Fe–Fe (2.49 to 2.88 Å), 25.1 Fe–B (2.15 to 2.20 Å) and 10.0 Fe–P (2.34 Å) bonds per nm², for the two new faces together.", "The slab's two sides differ, so its energy and stress are their means, and any pair of numbers is in the order of the terminations.", "The slab is bare and stoichiometric. A learned potential (PET-OMat) chose its cut and starting positions, from which r²SCAN relaxed it, with its middle held. A reconstruction may have been missed, and no other thickness was tried.", "The remaining notes are on the crystal's structure and ground state.", "r²SCAN can give a metal moments that are too large, or that the real one lacks, and can choose the wrong order."], "values": {"mean_surface_energy_J_per_m2": 2.28, "work_function_eV": [4.39, 5.01], "mean_tensile_surface_stress_averaged_over_directions_N_per_m": 3.3, "outer_atoms_move_out_from_slab_middle_A": [{"Fe": -0.17}, {"B": -0.15}], "moment_within_spheres_of_topmost_atoms_μB": [{"Fe": 2.45}, {"Fe": 2.36}], "their_moment_within_spheres_in_the_crystal_μB": [{"Fe": 2.22}, {"Fe": 2.22}]}, "structure": {"cell": {"a": 5.491, "c": 10.279}, "sites": [["Fe", "4c", 0, 0, 0], ["Fe", "16l", 0.1705, 0.6705, 0.1389], ["B", "8h", 0.3837, 0.8837, 0], ["P", "4a", 0, 0, 0.25]], "relaxed_in": "r²SCAN", "starting_structure": "a measured one from the Crystallography Open Database", "slab": {"atoms": 48, "thickness_A": 11.6, "surface_cell": {"a": 6.44, "b": 6.44, "gamma": 105.9}}}, "ground_state": {"method": "r²SCAN", "program": "dft", "energy_above_hull_meV_per_atom": 0, "magnetic_order": "ferromagnetic"}, "run_times": {"this_property": ["The learned potential PET-OMat, first guess at the structure, which DFT may not use (16 atoms): 12 s on 4 vCPUs (AMD EPYC).", "The learned potential PET-OMat, screening and relaxations of candidate slabs, 3 runs (at most 96 atoms): from 55 s (1 face) to 2.9 min (13 faces) on 16 vCPUs, summing to 5.3 min.", "r²SCAN relaxation in a fixed cell (32 atoms, 49 k-points, spin-polarised, cell with vacuum, 5 steps): 77 s on 4 vCPUs (AMD EPYC 9R45).", "r²SCAN relaxation in a fixed cell (32 atoms, 49 k-points, spin-polarised, cell with vacuum, 5 steps): 31 s on 16 vCPUs (AMD EPYC).", "r²SCAN single point, 3 runs (spin-polarised): from 70 s (32 atoms, 100 k-points, cell with vacuum) to 86 s (16 atoms, 1,300 k-points) on 16 vCPUs (AMD EPYC), summing to 3.9 min.", "r²SCAN relaxation in a fixed cell, 3 runs (spin-polarised, cell with vacuum): from 88 s (48 atoms, 36 k-points, 5 steps) to 6.7 min (96 atoms, 28 k-points, 7 steps) on 16 vCPUs (AMD EPYC), summing to 11 min.", "r²SCAN single point, 6 runs (spin-polarised): from 72 s (16 atoms, 1,260 k-points) to 6.0 min (96 atoms, 50 k-points, cell with vacuum) on 16 vCPUs, summing to 15 min.", "Together these used 9.7 vCPU-hours.", "These runs were for 5 cuts of its faces together."]}}